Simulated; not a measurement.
{"conductor": "ZrN (rock salt)", "space_group": "Fm-3m (225)", "shape": "a free-standing wire along [111]", "atoms_in_the_bare_cut's_repeat": "Zr10N10", "nominal_diameter_nm_at_r²SCAN's_lattice": 0.62, "series": ["The wires of ZrN (rock salt) along [111]"], "about": "The ballistic conductance counts the channels that are open along the current, with the atoms at rest. It's the most that this perfect periodic structure could pass, with ideal contacts, and isn't a resistivity: a real line conducts far less once it's longer than a mean free path, and roughness can scatter its surface's states most.", "method": "Plane-wave PAW DFT in VASP, in r²SCAN, PBEsol and RPBE, at 450 eV, with the datasets N and Zr_sv, about 11 Å of vacuum and no dipole correction. The structure is r²SCAN's, and in PBEsol and RPBE it's scaled evenly to that method's own bulk volume, without being relaxed again. The self-consistent run, which gives the work function, has a Gaussian smearing of 0.06 eV, and k-points that span 60 Å or more. In its fixed potential we took the bands and their slopes at 24 k-points in r²SCAN, on a mesh that is 3 times as fine near the Fermi level. Our own script then continued each level linearly across its cell of that mesh, found the chemical potential at 300 K, and averaged the number of open channels over the electrons' energies. The bulk's values are calculated likewise, along the same direction. The nominal diameter and cross-section are those of a cylinder that holds the conductor's atoms at the bulk's mean volume for an atom. The excess energy is at 0 K, over as much of the bulk crystal as its atoms make. 1 fΩ m² is 10⁻¹⁵ Ω m², and one quantum is 77.5 µS.", "structure_found_by": "Of the round cuts of about this diameter through the crystal, we took the one that breaks the fewest bonds for its girth and keeps near the formula, by a count of bonds and not by DFT. It keeps r²SCAN's bulk lattice along its axis, in the shortest repeat. PBEsol relaxed all its atoms, both as cut and from a shaken start with no symmetry. The shaken one ended no lower, to within 7 meV, so r²SCAN then relaxed the other. Longer repeats and other packings weren't searched, so it needn't be the lowest form, and a real wire might reconstruct or break up. r²SCAN's relaxation has 0.1 eV of smearing, and k-points that span 80 Å or more. With those it also tried a start with parallel moments and one with mixed signs. The cell is 1.023 eV lower with moments, so it was relaxed again with them. r²SCAN's final run at that structure had a largest moment of 0.32 μB and a conductance along [111] of 0.0222 per fΩ m². Another start ended in a different state, 27.5 meV higher, with a largest moment of 0.30 μB. We then relaxed the wire once more from that start, with k-points that span 150 Å and the final run's smearing, and with each stage taking the last one's density. On those k-points it ended 29 meV below the earlier structure, which wasn't relaxed again, and on the final run's it lay 27 meV below the first state. The results are all at this last structure, where the other methods start from its moments, and take a start from larger ones only if it ends over 3 meV lower. Another magnetic order may be lower still.", "tests": "Our sums gave free electrons' exact conductance within 1% in one, two and three dimensions, but they can miscount at a node or a small gap, usually upwards, unless the mesh there is very fine. Several metals' bulk conductances are within about 1% of those that a second code, our DFT code, gave by another method, and CoSi's and CuAl2's within 3%. A finer mesh moved most tested bulks' by at most about 1%. In six wires, of Cu, Ru, Mo, NiAl, CoSi and NbAs, a cutoff of 600 eV, 5 Å more vacuum or denser k-points in the self-consistent run moved r²SCAN's conductance by at most 1.3%, its excess energy by 0.2% and its work function by 0.09 eV (2%). Two other settings matter more. ", "lab_check": "The conductance hasn't been checked against measurements. The work functions missed our check, on 24 clean faces of ten elements, in films of 1.5 nm or more, against Derry, Kern and Worth's recommended values (as arXiv:1902.07811 quotes them). On average r²SCAN's were 0.28 eV (5.9%) off, PBEsol's 0.20 eV (4.2%) and RPBE's 0.41 eV (8.7%), mostly too low, where our mark was 5%. Their changes between faces were 38 to 43% off, against a mark of 35%, though about 89% had the right sign.", "doubts": ["Some of these results are doubtful; see the notes after them."], "results": {"r²SCAN": {"ballistic_conductance_along": {"[111]": {"in_quanta_of_2e2_over_h": 0.0739, "per_area_of_the_cross_section_per_fOhm_m2": 0.0189, "the_bulk's_per_fOhm_m2": 1.16, "over_the_bulk's": 0.0163, "quanta_with_the_chemical_potential_shifted_by_eV": {"-0.2": 0.781, "-0.1": 0.337, "+0.1": 0.66, "+0.2": 1.21}, "conductivity_over_the_bulk's_if_all_states_had_one_lifetime": 0.0032}}, "gap_eV": 0.14, "density_of_states_at_the_chemical_potential_per_eV_and_atom_of_the_conductor": 0.0443, "the_bulk's_density_of_states": 0.323, "work_function_eV": 3.08, "excess_energy_eV_per_atom": 1.295, "excess_energy_per_nominal_surface_J_m2": 2.68, "moments_in_the_atoms'_spheres_muB": {"least": 0.0, "most": 0.34, "sum": 2.09}}, "PBEsol": {"lengths_scaled_by": 0.9931, "ballistic_conductance_along": {"[111]": {"in_quanta_of_2e2_over_h": 0.202, "per_area_of_the_cross_section_per_fOhm_m2": 0.0524, "the_bulk's_per_fOhm_m2": 1.18, "over_the_bulk's": 0.0445, "quanta_with_the_chemical_potential_shifted_by_eV": {"-0.2": 0.607, "-0.1": 0.519, "+0.1": 1.43, "+0.2": 1.55}, "conductivity_over_the_bulk's_if_all_states_had_one_lifetime": 0.0063}}, "gap_eV": 0.12, "density_of_states_at_the_chemical_potential_per_eV_and_atom_of_the_conductor": 0.151, "the_bulk's_density_of_states": 0.324, "work_function_eV": 3.13, "excess_energy_eV_per_atom": 1.371, "excess_energy_per_nominal_surface_J_m2": 2.87, "moments_in_the_atoms'_spheres_muB": {"least": -0.01, "most": 0.33, "sum": 2.23}}, "RPBE": {"lengths_scaled_by": 1.0071, "ballistic_conductance_along": {"[111]": {"in_quanta_of_2e2_over_h": 0.185, "per_area_of_the_cross_section_per_fOhm_m2": 0.0466, "the_bulk's_per_fOhm_m2": 1.15, "over_the_bulk's": 0.0407, "quanta_with_the_chemical_potential_shifted_by_eV": {"-0.2": 0.622, "-0.1": 0.437, "+0.1": 1.25, "+0.2": 1.72}, "percent_in_the_up_spin": 89, "conductivity_over_the_bulk's_if_all_states_had_one_lifetime": 0.0078}}, "gap_eV": 0.1, "density_of_states_at_the_chemical_potential_per_eV_and_atom_of_the_conductor": 0.128, "the_bulk's_density_of_states": 0.344, "work_function_eV": 3.02, "excess_energy_eV_per_atom": 1.093, "excess_energy_per_nominal_surface_J_m2": 2.23, "moments_in_the_atoms'_spheres_muB": {"least": -0.01, "most": 0.34, "sum": 2.19}}, "PBEsol+SOC": {"no_result": "It's magnetic in PBEsol, and we added spin–orbit coupling only where there are no moments."}}, "agreement_on_the_conductance_per_area": {"[111]": {"range_across_methods_as_percent_of_their_mean": 85, "it_is": "below the bulk's in every method"}}, "inside_the_wire": {"about": "In r²SCAN.", "a_bond_joins_atoms_of_the_ideal_cut_within_A": 2.75, "percent_of_the_bulk's_bonds_lost": 37, "mean_change_in_a_bond's_length_percent": -5.7, "widest_distance_across_between_nuclei_A": 5.3, "percent_of_atoms_that_lost_a_bond": 80}, "structure_in_r²SCAN": {"repeat_A": [[7.9368, 0.0, 0.0]], "currents'_directions": {"[111]": [1.0, 0.0, 0.0]}, "atoms_A": [["Zr", 5.438, 3.623, 8.106], ["N", 1.4, 3.698, 7.971], ["Zr", 2.493, 4.705, 6.224], ["N", 6.599, 4.587, 6.429], ["Zr", -0.026, 2.722, 6.329], ["N", 3.963, 2.792, 6.424], ["Zr", -0.023, 5.604, 8.001], ["N", 3.963, 5.494, 7.979], ["Zr", 5.157, 3.658, 4.994], ["N", 1.091, 3.867, 4.92], ["Zr", 2.806, 2.002, 7.839], ["N", 6.855, 2.033, 8.106], ["N", 6.86, 4.405, 9.483], ["Zr", 5.159, 6.295, 6.509], ["Zr", 2.804, 4.671, 9.371], ["N", 1.093, 6.256, 6.304], ["Zr", 0.051, 2.819, 9.477], ["N", 3.776, 2.911, 9.345], ["Zr", -0.087, 5.472, 4.908], ["N", 4.123, 5.386, 5.04]], "their_moments_muB": [0.03, 0.01, 0.03, 0.0, 0.23, 0.0, 0.23, 0.0, 0.34, 0.02, 0.25, 0.03, 0.03, 0.34, 0.25, 0.02, 0.07, 0.01, 0.2, 0.0]}, "notes_on_the_results": {"doubts": ["It has moments in r²SCAN, unlike the bulk in these runs. r²SCAN tends to overestimate a metal's moments, so they may be too large or spurious.", "In r²SCAN two starts ended in different states of the spins, and this is the lowest that we found.", "In r²SCAN, PBEsol and RPBE it has a gap, so only thermal carriers conduct, and their number is very unsure, as these functionals usually underestimate gaps. The work function is then counted from within that gap."]}, "run_times": ["r²SCAN relaxation of a bulk crystal, in VASP, 2 runs (2 atoms): 19 to 39 s each on 16 vCPUs (AMD EPYC, Intel Xeon).", "r²SCAN bands of a bulk crystal, in VASP (2 atoms): 324 s on 16 vCPUs (Intel Xeon).", "PBEsol relaxation of a bulk crystal, in VASP, 2 runs (2 atoms): 15 to 22 s each on 16 vCPUs (AMD EPYC).", "PBEsol bands of a bulk crystal, in VASP (2 atoms): 155 s on 16 vCPUs (AMD EPYC).", "RPBE relaxation of a bulk crystal, in VASP, 2 runs (2 atoms): 8 to 14 s each on 16 vCPUs (AMD EPYC, Intel Xeon).", "RPBE bands of a bulk crystal, in VASP (2 atoms): 183 s on 16 vCPUs (Intel Xeon).", "PBEsol bands with spin–orbit coupling of a bulk crystal, in VASP (2 atoms): 1,030 s on 16 vCPUs (AMD EPYC).", "PBEsol relaxation of a wire, in VASP, 2 runs (20 atoms): 444 to 452 s each on 32 vCPUs (AMD EPYC, Intel Xeon).", "r²SCAN relaxation of a wire, in VASP, 2 runs (20 atoms): 775 to 919 s each on 32 vCPUs (AMD EPYC).", "r²SCAN single point of a wire, in VASP, 7 runs (20 atoms): 459 to 1,215 s each on 32 vCPUs (AMD EPYC, Intel Xeon).", "r²SCAN relaxation of a wire, in VASP, which ended unfinished (20 atoms): 1,384 s on 32 vCPUs (AMD EPYC).", "r²SCAN bands of a wire, in VASP (20 atoms): 1,740 s on 32 vCPUs (AMD EPYC).", "r²SCAN single point of a bulk crystal, in VASP (2 atoms): 50 s on 16 vCPUs (AMD EPYC).", "PBEsol bands of a wire, in VASP, 2 runs (20 atoms): 900 to 1,247 s each on 32 vCPUs (AMD EPYC).", "PBEsol single point of a wire, in VASP, 2 runs (20 atoms): 140 to 164 s each on 32 vCPUs (AMD EPYC, Intel Xeon).", "PBEsol single point of a bulk crystal, in VASP (2 atoms): 44 s on 16 vCPUs (AMD EPYC).", "RPBE bands of a wire, in VASP, 2 runs (20 atoms): 1,509 to 1,534 s each on 32 vCPUs (AMD EPYC).", "RPBE single point of a wire, in VASP, 2 runs (20 atoms): 169 to 238 s each on 32 vCPUs (AMD EPYC, Intel Xeon).", "RPBE single point of a bulk crystal, in VASP (2 atoms): 27 s on 16 vCPUs (AMD EPYC).", "r²SCAN relaxation and then bands of a wire, in VASP (20 atoms): 6,096 s on 32 vCPUs (AMD EPYC)."]}